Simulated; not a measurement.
{"formula": "C15H10BrFO3S", "space_group": "P-1", "property": "refractive index and optical absorption", "method": {"name": "r²SCAN+rVV10 by independent particles, moved to HSE06's gap, without excitons, local fields, phonons or spin–orbit coupling", "program": "dft", "known_error": "In our tests on three crystals of molecules or rare-gas atoms the refractive index was 6 to 9% too high, partly because their relaxed cells are denser than the measured ones."}, "notes": ["Local fields, which are strong in a molecule or a molecular ion, would lower the index most along its bonds, and can halve the birefringence, though they hardly changed a carbonate's.", "The onsets rest on HSE06's gap, which is too narrow in such crystals, and leave out excitons, which lower a real edge and so take back much of that error, or reverse it. In our two tests, that gap lay 0.3 and 0.4 eV above the measured edge of absorption.", "Coordinates of k are in the reciprocal axes of the conventional cell.", "The remaining notes are on the crystal's structure and ground state.", "In a crystal of molecules, the gap in r²SCAN+rVV10 was typically 35 to 45% narrower than by G₀W₀ in our tests."], "values": {"refractive_index_at_long_wavelengths": 1.82, "electronic_permittivity": 3.33, "refractive_index_at_589_nm": 1.88, "refractive_index_at_589_nm_by_polarisation": {"nearly perpendicular to the bc plane": 1.73, "at 22° from b": 1.83, "at 8° from c": 2.06}, "birefringence_at_long_wavelengths": 0.287, "birefringence_at_589_nm": 0.326, "abbe_number": 20, "onset_of_direct_absorption_at_1_per_μm_eV": 4.29, "onset_above_band_gap_eV": 0.15, "onset_of_direct_absorption_at_10_per_μm_eV": 4.43, "direct_absorption_at_589_nm_per_μm": 0, "efficiency_of_an_ideal_solar_cell_0.5_μm_thick_by_direct_absorption_percent": 0.0}, "structure": {"cell": {"a": 7.402, "b": 8.865, "c": 11.389, "alpha": 70.3, "beta": 78.04, "gamma": 68.85}, "sites": [["C", "2i", 0.0911, 0.3364, 0.394], ["C", "2i", 0.1178, 0.1794, 0.9345], ["C", "2i", 0.1177, 0.3842, 0.2641], ["C", "2i", 0.1245, 0.1313, 0.8291], ["C", "2i", 0.1966, 0.3644, 0.4672], ["C", "2i", 0.2193, 0.0577, 0.0311], ["C", "2i", 0.2326, 0.9673, 0.8248], ["C", "2i", 0.2574, 0.4633, 0.2051], ["C", "2i", 0.3275, 0.8927, 0.0282], ["C", "2i", 0.3319, 0.9278, 0.2157], ["C", "2i", 0.3314, 0.4477, 0.4075], ["C", "2i", 0.3444, 0.923, 0.3443], ["C", "2i", 0.3364, 0.8452, 0.9216], ["C", "2i", 0.3621, 0.4956, 0.2774], ["C", "2i", 0.4003, 0.811, 0.1497], ["H", "2i", 0.0363, 0.3055, 0.9409], ["H", "2i", 0.0313, 0.3585, 0.2119], ["H", "2i", 0.0439, 0.2208, 0.7515], ["H", "2i", 0.1729, 0.3242, 0.5683], ["H", "2i", 0.1976, 0.9551, 0.3924], ["H", "2i", 0.2853, 0.4981, 0.1038], ["H", "2i", 0.4096, 1.0163, 0.3431], ["H", "2i", 0.4125, 0.474, 0.4626], ["H", "2i", 0.4157, 0.7186, 0.9157], ["H", "2i", 0.4313, 0.7987, 0.3955], ["O", "2i", 0.2241, 0.0783, 0.1439], ["O", "2i", 0.3507, 0.4185, 0.6986], ["O", "2i", 0.365, 0.4563, 0.9038], ["S", "2i", 0.463, 0.4002, 0.7951], ["Br", "2i", 0.2328, 0.9064, 0.6796], ["F", "2i", 0.0433, 0.7404, 0.5478]], "relaxed_in": "r²SCAN+rVV10", "starting_structure": "a measured one from the Crystallography Open Database"}, "ground_state": {"method": "r²SCAN+rVV10", "program": "dft", "energy_above_hull_meV_per_atom": 278, "magnetic_order": "none"}, "notes_on_the_results": {"notes": ["Every transition is moved up by 0.73 eV, which makes the least direct gap 4.17 eV, as in HSE06. The band gap in HSE06 is 4.14 eV, and without phonons nothing is absorbed between the two.", "The transition across r²SCAN+rVV10's least direct gap, at the zone-boundary point k = (0.5, 0.5, 0), is forbidden or nearly so: its Kane energy 2|p|²/m is under 0.01 eV. The first transition at that point whose mean Kane energy is 1 eV or more lies 0.39 eV higher.", "Some polarisation reaches 1 per μm at 4.21 eV, and at 4.47 eV all of them do, a spread of 0.26 eV. The first polarisation lies at 30° from c and the last at 34° from a, 86° apart.", "Up to 11 eV, the mean ε₂, smoothed by 0.1 eV, has peaks of 3.6 at 4.9 eV, 5.5 at 5.8 eV and 3.1 at 9.4 eV.", "The remaining notes are on the crystal's structure and ground state.", "Its volume ends 5% smaller than in the measured structure from which it began. The calculation leaves out thermal and zero-point expansion."]}, "run_times": {"this_property": ["HSE06 single point with band energies (62 atoms, 12 k-points, bands at 6 k-points): 59 s on 32 vCPUs (Intel Xeon).", "r²SCAN+rVV10 single point with independent-particle optics (62 atoms, 30 k-points, 263 bands, k·p interpolation between the k-points): 42 s on 16 vCPUs (AMD EPYC).", "r²SCAN+rVV10 single point with independent-particle optics (62 atoms, 30 k-points, 1 k-point for the optics, 88 empty bands): 48 s on 16 vCPUs (Intel Xeon).", "Together these used 55 vCPU-minutes."]}}